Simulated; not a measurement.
{"formula": "Ca2ZnGa", "space_group": "Amm2", "property": "orbital make-up of the electronic states", "method": {"name": "r²SCAN, with Löwdin's projections of the states", "program": "our DFT code", "known_error": "In our tests on 61 crystals, our DFT code and VASP agreed within 0.05 eV on a centre and 1 point on a share nine times in ten, but another choice of orbitals often changes a share by 10 to 60% of itself, and typically moves a centre by 0.1 eV, or by 0.3 for an early metal's d and 0.7 for a metal's p."}, "notes": ["Our DFT code projects the states on free atoms' orbitals, made orthogonal by Löwdin's method, and our own script averages over energy, so counts and shares are approximate.", "A shell's centre is the mean energy of the middle 80% of its filled states, over all its element's atoms, and its marks are the means around their 10% and 90% points. Its count includes its share of the bonds, so a formally empty shell has one too.", "In our tests against measurement (in arXiv:1505.05245 and arXiv:2007.11150), r²SCAN put the d states of Zn and Cd 1.6 to 3.2 eV too high.", "Energies are from the Fermi level, and states are counted down to −17 eV. A shell may have gaps between its marks, so its centre is a mean and needn't be a level. Weight in a distant band can pull a mark far out, and the centre too.", "Densities of states are of both spins, and are converged to about 5%, except beside narrow peaks and in dips. Those at the Fermi level are averaged over about 0.1 eV, so beside a steep edge they take in its tail.", "The rest of the states lies in shells that aren't named, such as most elements' outer s, or in no orbital, as between the atoms. Most metals' empty p shells aren't projected on, so their neighbours' counts and shares take in part of that weight.", "The empty d shell of Ca is projected on for the shares, and not for the counts.", "The d shell of Ca is wide enough to take in part of the neighbours' states, so its weight at the Fermi level can be too high."], "values": {"filled_shells": {"Zn 3d": {"electrons_per_atom": 10.0, "centre_eV": -7.19, "lower_mark_eV": -7.4, "upper_mark_eV": -7.0}, "Ga 4s": {"electrons_per_atom": 1.7, "centre_eV": -5.88, "lower_mark_eV": -7.6, "upper_mark_eV": -2.6}, "Ga 4p": {"electrons_per_atom": 3.4, "centre_eV": -1.48, "lower_mark_eV": -4.1, "upper_mark_eV": -0.3}}, "states_at_the_fermi_level_per_eV_per_atom": 0.6, "mean_states_per_eV_per_atom_in_ranges_from_the_fermi_level": {"−1.5 to 0 eV": 0.6, "−0.3 to 0 eV": 0.76, "0 to 0.3 eV": 0.51, "0 to 1.5 eV": 0.61}, "shares_at_the_fermi_level_percent": {"Ca 3d": 41, "Ga 4p": 33, "Ga 4s": 1, "the rest": 25}, "states_at_the_fermi_level_per_eV_per_atom_of_its_element": {"Ca 3d": 0.49, "Zn 3d": 0.007, "Ga 4s": 0.015, "Ga 4p": 0.78}}, "structure": {"cell": {"a": 4.508, "b": 3.99, "c": 11.444}, "sites": [["Ca", "2a", 0, 0, 0], ["Ca", "2b", 0.5, 0, 0.2922], ["Zn", "2a", 0, 0, 0.7056], ["Ga", "2b", 0.5, 0, 0.5816]], "relaxed_in": "r²SCAN", "starting_structure": "a calculated one from the Open Quantum Materials Database"}, "ground_state": {"method": "r²SCAN", "program": "our DFT code", "energy_above_hull_meV_per_atom": 23, "magnetic_order": "none"}, "notes_on_the_results": {"notes": ["Within 1.5 eV of the Fermi level the density of states, per eV and atom and averaged over about 0.1 eV, is highest (0.94) at +1.30 eV. Within 1.5 eV of the Fermi level it is lowest (0.41) at −1.30 eV."]}, "run_times": {"this_property": ["Our DFT code, r²SCAN single point with density of states, 2 runs (4 atoms, 800 k-points, 4,335-point k-mesh for the density of states): 14 to 48 s each on 16 vCPUs.", "Of these, the runs added for the analysis of the shells (methods run: r²SCAN) used 3.7 vCPU-minutes.", "Of these, the runs added for the analysis of the Fermi level (methods run: r²SCAN) used 13 vCPU-minutes.", "A calculation may also rest on runs that weren't added for it."]}}